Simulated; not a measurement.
{"formula": "RbNi(CN)2Br", "space_group": "I4/mmm", "property": "lattice thermal conductivity", "of": {"temperature_K": 300}, "method": {"name": "harmonic phonons by finite displacements in r²SCAN", "program": "Our DFT code for the forces and phonopy 4.13 for the interpolation, with our own scripts for the force constants and sums", "known_error": "In our tests of r²SCAN, 11 of 136 crystals with a measured structure had an imaginary mode, and in 7 crystals whose lowest mode was at 20i to 73i cm⁻¹, VASP's lay within 9 cm⁻¹ of it."}, "notes": ["Its magnetic state has less symmetry than its space group, as has any distortion that comes with it, which can split modes, and where it makes two kinds of one named point, the softer is listed.", "The remaining notes are on the crystal's structure and ground state.", "r²SCAN can choose the wrong magnetic order, or give one to a crystal that really has none."], "caution": "Some of these results are doubtful; see the notes after them.", "structure": {"cell": {"a": 7.068, "c": 11.517}, "sites": [["Rb", "4d", 0, 0.5, 0.25], ["Ni", "2a", 0, 0, 0], ["Ni", "2b", 0, 0, 0.5], ["C", "8h", 0.183, 0.183, 0], ["N", "8h", 0.2992, 0.2992, 0], ["Br", "4e", 0, 0, 0.2714]], "relaxed_in": "r²SCAN", "starting_structure": "a calculated one from the Materials Project"}, "values": {"conductivity_W_per_m_K": null}, "ground_state": {"method": "r²SCAN", "program": "our DFT code", "energy_above_hull_meV_per_atom": 178, "magnetic_order": "antiferromagnetic"}, "notes_on_the_results": {"notes": ["Those differ slightly, which adds to the error of any difference between the runs, and can by itself fail a check.", "No conductivity was calculated, since the Boltzmann equation needs every phonon to be real.", "There are imaginary modes at 3 of the 6 wavevectors that were calculated. The lowest calculated mode is 18i cm⁻¹ at Γ. It has 68% of its kinetic energy on Rb and 16% on Br, and moves the atoms mostly along c. Rb moves furthest. So the crystal would probably distort at 0 K, unless zero-point motion prevents it. Heat can make such a structure stable, which harmonic phonons can't show.", "The remaining notes are on the crystal's structure and ground state.", "Without a U, the gap in r²SCAN of a compound with moments on an open d shell can be several times too narrow."]}, "run_times": {"this_property": ["Our DFT code, r²SCAN single point, 112 runs (spin-polarised): from 27 s (28 atoms, 64 k-points) to 2.2 min (56 atoms, 32 k-points) on 16 vCPUs, summing to 2.4 h.", "Our DFT code, PBEsol+U single point, 3 runs (28 atoms, 25 k-points, spin-polarised): 22 to 41 s each on 4 vCPUs (AMD EPYC), summing to 86 s.", "Our DFT code, PBEsol+U single point (28 atoms, 64 k-points, spin-polarised): 18 s on 16 vCPUs (AMD EPYC).", "Our DFT code, PBEsol+U search for the lowest filling of the orbitals (28 atoms, 4 k-points, spin-polarised, light settings): 35 s on 4 vCPUs (AMD EPYC).", "Our DFT code, PBEsol+U single point (28 atoms, 25 k-points, spin-polarised): 73 s on 4 vCPUs (AMD EPYC).", "Our DFT code, PBEsol+U single point (28 atoms, 25 k-points, spin-polarised): 2.5 min on 16 vCPUs (AMD EPYC).", "Our DFT code, PBEsol+U relaxation (28 atoms, 25 k-points, spin-polarised, 5 steps): 20 s on 16 vCPUs (AMD EPYC).", "Our DFT code, PBEsol+U single point with band energies, 3 runs (28 atoms, 64 k-points, spin-polarised): from 23 s (bands at 22 k-points) to 40 s (bands at 56 k-points) on 16 vCPUs (AMD EPYC), summing to 94 s.", "Our DFT code, PBEsol+U DFPT permittivity and Born charges with their ground state (28 atoms, 30 k-points, further k-points of its own for the field's response, spin-polarised): 1.7 min on 16 vCPUs (AMD EPYC).", "phonopy, phonon spectrum and thermal properties from given force constants (14 atoms): 14 s on 4 vCPUs (Intel Xeon).", "phonopy, phonon density of states from given force constants (14 atoms): 3 s on 4 vCPUs (AMD EPYC).", "Together these used 40 vCPU-hours."]}}